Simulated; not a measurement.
{"series": "BH2Cl* → BHCl* + H*, on the clean faces of conductors", "what_changes": "the face", "about": "These values are gathered from the members' own records, and the series may have further members that aren't given here. A pair of members is compared in the methods that have both. The methods disagree on it if two put it in opposite orders, each by more than any stated margin, and it's otherwise too close to tell if one is within that margin. Signs are counted likewise. A percentage is null where the mean size is within the margin. Agreement between methods doesn't show that they're right.", "quantities": [{"quantity": "the reaction's energy, in eV", "methods_and_checks": ["Plane-wave PAW DFT. rev-vdW-DF2 made the structures and vibrations, from starts that learned potentials proposed, and r²SCAN+rVV10, optB88-vdW and RPBE are single points on those structures. optB88-vdW is close kin to rev-vdW-DF2, so their agreement shows little, and RPBE has no dispersion, so it binds large fragments too weakly. A star marks what is adsorbed. Each fragment is alone in its cell on a clean face, where a film that grows is crowded and rough. Energies are electronic, with no zero-point energy unless they say so. Against 9 binding energies of H, O and small molecules on Ru, Rh and Ir, derived from measurements, the mean absolute error was 0.33 eV (29% of the mean size) in rev-vdW-DF2, 0.49 (43%) in r²SCAN+rVV10, 0.33 (29%) in optB88-vdW and 0.29 (25%) in RPBE. In rev-vdW-DF2, all of them were too strong. RPBE's error is mostly that of NH₃ and two alkanes, which it binds too weakly or not at all. In rev-vdW-DF2, 7 differences between them of over 0.2 eV (0.61 on average) were 25% off, and 100% had the right sign. So rev-vdW-DF2 missed our pass mark (0.2 eV and 25%, with differences under 50% off and 85% right in sign). Trends between faces are barely tested. No measured case had a halogen, a precursor or a large ligand, or was on Mo or a compound."], "members": [{"member": "Co(0001)", "rev-vdW-DF2": -0.06, "r²SCAN+rVV10": 0.09, "optB88-vdW": -0.04, "RPBE": -0.18}, {"member": "Cu(111)", "rev-vdW-DF2": 0.31, "r²SCAN+rVV10": 0.3, "optB88-vdW": 0.35, "RPBE": 0.2}, {"member": "Ir(111)", "rev-vdW-DF2": -0.02, "r²SCAN+rVV10": 0.0, "optB88-vdW": -0.05, "RPBE": -0.01}, {"member": "Mo(110)", "rev-vdW-DF2": -0.01, "r²SCAN+rVV10": -0.08, "optB88-vdW": 0.02, "RPBE": -0.05}, {"member": "Mo(321)", "rev-vdW-DF2": -0.29, "r²SCAN+rVV10": -0.34, "optB88-vdW": -0.27, "RPBE": -0.14}, {"member": "Ni(111)", "rev-vdW-DF2": -0.27, "r²SCAN+rVV10": -0.02, "optB88-vdW": -0.24, "RPBE": -0.37}, {"member": "Rh(100)", "rev-vdW-DF2": -0.13, "r²SCAN+rVV10": -0.17, "optB88-vdW": -0.12, "RPBE": -0.09}, {"member": "Rh(111)", "rev-vdW-DF2": 0.26, "r²SCAN+rVV10": 0.34, "optB88-vdW": 0.19, "RPBE": 0.28}, {"member": "Rh(211)", "rev-vdW-DF2": -0.35, "r²SCAN+rVV10": -0.44, "optB88-vdW": -0.31, "RPBE": -0.3}, {"member": "Ru(0001)", "rev-vdW-DF2": 0.01, "r²SCAN+rVV10": 0.0, "optB88-vdW": 0.04, "RPBE": 0.02}, {"member": "W(110)", "rev-vdW-DF2": -0.04, "r²SCAN+rVV10": -0.16, "optB88-vdW": -0.01, "RPBE": -0.14}], "agreement": {"margin": 0.05, "all methods but RPBE": {"on_each_member's_sign": {"agree": 5, "disagree": 1, "too_close_to_tell": 5}, "on_each_pair's_order": {"agree": 36, "disagree": 6, "too_close_to_tell": 13}}, "all methods": {"on_each_member's_sign": {"agree": 5, "disagree": 1, "too_close_to_tell": 5}, "on_each_pair's_order": {"agree": 30, "disagree": 11, "too_close_to_tell": 14}}, "r²SCAN+rVV10 against rev-vdW-DF2": {"on_each_member's_sign": {"agree": 5, "disagree": 1, "too_close_to_tell": 5}, "on_each_pair's_order": {"agree": 37, "disagree": 4, "too_close_to_tell": 14}, "mean_difference": 0.01, "mean_absolute_difference_as_percent_of_the_mean_size": 50.9, "mean_absolute_difference_in_changes_between_members_as_percent_of_their_mean_size": 51.8}, "optB88-vdW against rev-vdW-DF2": {"on_each_member's_sign": {"agree": 6, "disagree": 0, "too_close_to_tell": 5}, "on_each_pair's_order": {"agree": 43, "disagree": 0, "too_close_to_tell": 12}, "mean_difference": 0.0136, "mean_absolute_difference_as_percent_of_the_mean_size": 20.0, "mean_absolute_difference_in_changes_between_members_as_percent_of_their_mean_size": 13.9}, "RPBE against rev-vdW-DF2": {"on_each_member's_sign": {"agree": 7, "disagree": 0, "too_close_to_tell": 4}, "on_each_pair's_order": {"agree": 37, "disagree": 2, "too_close_to_tell": 16}, "mean_difference": -0.0173, "mean_absolute_difference_as_percent_of_the_mean_size": 42.9, "mean_absolute_difference_in_changes_between_members_as_percent_of_their_mean_size": 40.8}}}, {"quantity": "the barrier, as the rise from the reactants to the highest of them, the top and the products, in eV", "methods_and_checks": ["Plane-wave PAW DFT. rev-vdW-DF2 made the structures and vibrations, from starts that learned potentials proposed, and r²SCAN+rVV10, optB88-vdW and RPBE are single points on those structures. optB88-vdW is close kin to rev-vdW-DF2, so their agreement shows little, and RPBE has no dispersion, so it binds large fragments too weakly. A star marks what is adsorbed. Each fragment is alone in its cell on a clean face, where a film that grows is crowded and rough. Energies are electronic, with no zero-point energy unless they say so. Against 15 barriers of small molecules on Ru, Rh, Ir and NiAl, derived from measurements (three are those of functionals that match molecular beams, one of them RPBE), the mean absolute error was 0.41 eV (46% of the mean size) in rev-vdW-DF2, 0.50 (55%) in r²SCAN+rVV10, 0.35 (39%) in optB88-vdW and 0.16 (18%) in RPBE. On average rev-vdW-DF2 put the 7 from the gas 0.56 eV (77%) too low, the 5 splittings on the surface 0.29 eV (31%) too low and the 3 recombinations 0.28 eV (22%) too high. In rev-vdW-DF2, 29 differences between them of over 0.2 eV (0.87 on average) were 58% off, and 86% had the right sign. So rev-vdW-DF2 missed our pass mark (0.2 eV and 25%, with differences under 50% off and 85% right in sign). RPBE met it. Trends between faces are barely tested. No measured case had a halogen, a precursor or a large ligand, or was on Mo or a silicide."], "members": [{"member": "Co(0001)", "rev-vdW-DF2": 0.28, "r²SCAN+rVV10": 0.34, "optB88-vdW": 0.3, "RPBE": 0.15}, {"member": "Cu(111)", "rev-vdW-DF2": 0.56, "r²SCAN+rVV10": 0.6, "optB88-vdW": 0.6, "RPBE": 0.46}, {"member": "Ir(111)", "note": "On the lowest proposed path DFT couldn't converge this step's saddle, so the barrier is only an estimate, which may be too high or too low. ", "r²SCAN+rVV10": 0.22, "optB88-vdW": 0.2, "RPBE": 0.22}, {"member": "Mo(110)", "rev-vdW-DF2": 0.51, "r²SCAN+rVV10": 0.5, "optB88-vdW": 0.53, "RPBE": 0.36}, {"member": "Mo(111)", "rev-vdW-DF2": 0.4, "r²SCAN+rVV10": 0.35, "optB88-vdW": 0.56, "RPBE": 0.49}, {"member": "Mo(321)", "note": "Further bonds part past its top.", "rev-vdW-DF2": 0.24, "optB88-vdW": 0.37, "RPBE": 0.4}, {"member": "Ni(111)", "rev-vdW-DF2": 0.17, "r²SCAN+rVV10": 0.33, "optB88-vdW": 0.2, "RPBE": 0.05}, {"member": "Rh(100)", "note": "On the lowest proposed path DFT couldn't converge this step's saddle, so the barrier is only an estimate, which may be too high or too low. Further bonds part past its top. ", "rev-vdW-DF2": 0.0, "r²SCAN+rVV10": 0.0, "optB88-vdW": 0.04, "RPBE": 0.0}, {"member": "Rh(111)", "note": "In DFT a rough band between a minimum of the reactants and one of the products showed no saddle above both, so the top is the highest minimum on it. Further bonds part past its top.", "rev-vdW-DF2": 0.26, "r²SCAN+rVV10": 0.34, "optB88-vdW": 0.19, "RPBE": 0.28}, {"member": "Rh(211)", "rev-vdW-DF2": 0.05, "r²SCAN+rVV10": 0.04, "optB88-vdW": 0.06, "RPBE": 0.05}, {"member": "Ru(0001)", "rev-vdW-DF2": 0.19, "r²SCAN+rVV10": 0.17, "optB88-vdW": 0.2, "RPBE": 0.19}, {"member": "W(110)", "rev-vdW-DF2": 0.47, "r²SCAN+rVV10": 0.46, "optB88-vdW": 0.49, "RPBE": 0.44}]}]}